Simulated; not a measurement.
{"fragment": "MoO2Br", "formula": "MoO2Br", "covered_by": "Si*, 28 in the cell, or 20.7 a nm²", "face": "Mo₃Si(110)", "about": "Part of a network of reactions for the thermal atomic layer deposition of Mo3Si on itself. The slab was cut from the crystal at rev-vdW-DF2's lattice (a = 4.891 Å), and is 6.7 Å thick, with its lowest 44% of atoms held and Si outermost. In rev-vdW-DF2 it had the lowest surface energy of 15 endings of 5 low-index faces that aren't polar, each in its smallest cell, at chemical potentials midway between those of the film's equilibria with its two neighbouring solids. In rev-vdW-DF2's tests of this slab with Cl, CO and an adatom, a finer k-mesh than the energies' moved an energy of adsorption by up to 0.008 eV (0.5%), a wider cell (where the site was the same) by 0.005 eV (0.3%), and more held layers by 0.05 eV (3.1%), where the percentages are of those energies' mean size.", "method": "Plane-wave PAW DFT in our DFT code. rev-vdW-DF2 made the structures and vibrations, from starts that learned potentials proposed, and r²SCAN+rVV10, optB88-vdW and RPBE are single points on those structures. optB88-vdW is close kin to rev-vdW-DF2, so their agreement shows little. RPBE has no dispersion, so it binds large fragments too weakly, to the slab and to each other. A star marks what is adsorbed. Energies are electronic, with no zero-point energy unless they say so. PET-MAD ran with D3 dispersion. The slab is Mo48Si24, with its lowest 32 atoms held, in a cell of 1.35 nm² by 25 Å, with a dipole correction. Its k-mesh is 2×2 shifted for structures and 3×3 shifted for energies, which are extrapolated from a Gaussian smearing of 0.2 eV. Each energy had a search for lower electronic states. rev-vdW-DF2's also tested for a magnet, and the other methods have spin only where it found one. In a bond or a structure the slab's atoms are marked (s) and the layer's (l), and z is from the slab's highest atom under the layer alone. Atoms count as bonded within 1.22 times the sum of their covalent radii plus 0.1 Å, and hollows of different stacking aren't told apart. Wavenumbers are with the slab held still, so by the reduced mass the stretch of a bond to one of its atoms is too low, by up to about half where that atom is much the lighter. The layer is held still too, so the stretch of a heavy atom's bond to one of its light atoms can be several times too low. The layer serves as the surface. Its atoms stay near their places in the lowest arrangement found in which all touch the slab, and none of the slab's moves by over about 1.8 Å. Each energy is taken against that layer alone. Whatever the equation names is added to the whole layer. Whether such a layer would form, or last at a process's temperature, isn't tested here.", "the_layer_alone_in_rev-vdW-DF2": {"copies_by_their_bonds": {"Si to 2 Mo and 2 Si": 8, "Si to 1 Si": 8, "Si to 3 Mo and 3 Si": 4, "Si to 1 Mo": 4, "Si to 3 Mo and 1 Si": 4}, "contacts_of_bonding_length_between_copies": {"Si–Si": 60}}, "known_errors": ["Against 9 binding energies of H, O and small molecules on Ru, Rh and Ir, derived from measurements, the mean absolute error was 0.33 eV (29% of the mean size) in rev-vdW-DF2, 0.49 (43%) in r²SCAN+rVV10, 0.33 (29%) in optB88-vdW and 0.29 (25%) in RPBE. In rev-vdW-DF2, all of them were too strong. RPBE's error is mostly that of NH₃ and two alkanes, which it binds too weakly or not at all. In rev-vdW-DF2, 7 differences between them of over 0.2 eV (0.61 on average) were 25% off, and 100% had the right sign. So rev-vdW-DF2 missed our pass mark (0.2 eV and 25%, with differences under 50% off and 85% right in sign). Trends between faces are barely tested. No measured case had a halogen, a precursor or a large ligand, or was on Mo or a compound.", "In all 26 whole reactions that were checked against tabulated enthalpies (of metal halides, carbonyls and RuO₄), all four methods put the way from the gaseous precursor to the film too far uphill, by a mean 1.6 to 1.9 eV a molecule (47% to 57% of the mean size). Their spread doesn't show this error, and how it's shared among the steps is unknown.", "That check is of clean faces. Among spectators only two values were checked, water's binding among O on Ru and CO's barrier to burning among O on Rh (with 0.44 of a layer, against the measured 0.5), and the mean absolute error was 0.18 eV (20% of the mean size) in rev-vdW-DF2, 0.33 (37%) in r²SCAN+rVV10, 0.18 (21%) in optB88-vdW and 0.27 (30%) in RPBE. These are too few for a pass.", "A lower arrangement may exist. A fragment that is no step's reactant has seldom had such a start.", "Of 161 random states and tops on covered faces, a search twice as long from another seed found one lower by over 0.1 eV for 29 (18%), by 1.12 eV at most, and only a higher one for 25. It found one for 1 of the 2 that had none.", "In 14 random cases with no spin in the narrower cells, VASP's r²SCAN+rVV10 gave the saddles' heights over their two ends within 0.008 eV of this program's on average (1.0% of their mean size), and 0.04 eV at worst."], "search": "The learned potential PET-MAD relaxed 112 starts, and then 64 changes to the lowest. Another learned potential relaxed the lowest again, with more starts. DFT relaxed 5 of the proposed structures.", "reaction": "MoO2Br(g) → MoO2Br*", "its_energy_eV": {"covered": {"r²SCAN+rVV10": -5.68, "optB88-vdW": -5.61, "RPBE": -3.92, "signs": "agree"}, "clean": {"rev-vdW-DF2": -4.42, "r²SCAN+rVV10": -4.59, "optB88-vdW": -4.36, "RPBE": -2.86}}, "rise_from_the_clean_face_eV": {"r²SCAN+rVV10": -1.09, "optB88-vdW": -1.25, "RPBE": -1.06, "signs": "agree"}, "in_rev-vdW-DF2": {"bonded": "Mo to 5 Si; O to 1 Si (×2)", "bonded_on_the_clean_face": "Mo to 3 Mo and 2 Si; Br to 1 Mo and 1 Si; O to 1 Si; O to 1 Mo and 1 Si", "bonds_to_the_slab_Å": {"Mo1–Si(l)": [2.48, 2.51, 2.63, 3.04, 3.12], "O3–Si(l)": [1.67], "O4–Si(l)": [1.67]}, "own_bonds_Å": {"Mo1–Br2": 2.54, "Mo1–O3": 1.97, "Mo1–O4": 1.96}, "bader_charge_e": -1.82, "bader_charges_e": {"Mo1": 1.3, "Br2": -0.47, "O3": -1.32, "O4": -1.33}, "work_function_eV": {"the_layer_alone": 4.52, "with_it": 4.96}, "structure_Å": "Mo1 0.00 0.00 3.69; Br2 1.37 -1.22 5.44; O3 -1.56 -1.05 4.25; O4 0.52 1.76 4.37; Si(l) 1.31 -1.55 2.22; Si(l) 0.78 0.62 1.42; Si(l) 1.05 2.91 3.27; Si(l) -2.80 -1.04 3.13; Si(l) -1.75 0.82 1.90"}, "doubts": ["Some of these results are doubtful; see the notes after them."], "notes_on_the_results": {"doubts": ["MoO2Br* moves distant atoms of the slab or the layer by up to 0.44 Å, so its energy may include a change of the face itself.", "In rev-vdW-DF2 2 of 5 starts of MoO2Br* didn't stay as they were. The lowest of those moved an atom of the surface by 1.6 Å, 0.19 eV below the given state, which may be short-lived.", "The layer itself may not last. In rev-vdW-DF2 a structure of it in which a copy rose out of contact with the slab lay 0.97 eV lower, and was set aside."]}, "run_times": ["a search for a fragment's layers with the learned potential PET-MAD (104 atoms): 2,033 s on 16 vCPUs (AMD EPYC).", "anneals by molecular dynamics, and relaxations with a learned potential, and not DFT (100 atoms): 120 s on one shared H100.", "relaxations with a learned potential, and not DFT, 2 runs (100 to 104 atoms): 1 to 20 s each on one shared H100.", "rev-vdW-DF2 relaxation of a slab in our DFT code, 9 runs (100 to 104 atoms): 78 to 1,009 s each on 16 vCPUs (AMD EPYC, Intel Xeon).", "rev-vdW-DF2 single point on a slab in our DFT code, with a search for lower electronic states, 4 runs (100 to 104 atoms): 25 to 1,335 s each on 16 vCPUs (AMD EPYC, Intel Xeon).", "a search for a fragment's poses with the learned potential PET-MAD (104 atoms): 1,129 s on 16 vCPUs (Intel Xeon).", "r²SCAN+rVV10 single point on a slab in our DFT code, with a search for lower electronic states, 2 runs (100 to 104 atoms): 411 to 446 s each on 16 vCPUs (Intel Xeon).", "optB88-vdW single point on a slab in our DFT code, with a search for lower electronic states, 2 runs (100 to 104 atoms): 169 to 204 s each on 16 vCPUs (AMD EPYC, Intel Xeon).", "RPBE single point on a slab in our DFT code, with a search for lower electronic states, 2 runs (100 to 104 atoms): 55 to 127 s each on 16 vCPUs (Intel Xeon).", "rev-vdW-DF2 force constants of an adsorbate by finite differences in our DFT code (104 atoms): 1,227 s on 16 vCPUs (Intel Xeon)."]}